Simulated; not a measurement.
{"formula": "Ti3GeC2", "space_group": "P6_3/mmc", "property": "the optical frequencies, with the atoms that move in each", "method": {"name": "lattice dynamics at Γ, starting from the crystal as relaxed in optB86b-vdW", "program": "VASP 6.6.1", "run_in": "optB86b-vdW", "as_run": ["VASP calculated the vibrations at Γ from displacements in optB86b-vdW, for the relaxed crystal."], "in_general": "The harmonic frequencies at the zone centre of the primitive cell are calculated in the ground state's own method and magnetic order, for a metal or an insulator. They leave out the longitudinal shift, anharmonicity and the rest of the zone, so they can't show that a crystal is stable. Against 15 or more crystals' measurements, r²SCAN's and HSE06's highest frequency was typically 2 or 3% off, more if soft. Our DFT code gives the force constants, or VASP the forces on displaced atoms, from which our own scripts take them. The scripts impose the crystal's symmetry and the acoustic sum rule, and find the modes."}, "notes": ["VASP calculated the vibrations at Γ from displacements in optB86b-vdW, for the relaxed crystal."], "structure": {"cell": {"a": 3.083, "c": 17.762}, "sites": [["Ti", "2a", 0, 0, 0], ["Ti", "4f", "1/3", "2/3", 0.1329], ["Ge", "2b", 0, 0, 0.25], ["C", "4f", "1/3", "2/3", 0.5718]], "relaxed_in": "optB86b-vdW", "starting_structure": "a calculated one from the Materials Project"}, "values": {"lowest_optical_vibration_at_Γ_in_cm⁻¹": 85, "highest_vibration_at_Γ_without_the_longitudinal_shift_in_cm⁻¹": 669}, "notes_on_the_results": {"notes": ["Optical vibrations at Γ in cm⁻¹, each with the element that has the largest share of its kinetic energy: 85 (×2, 86% Ti), 90 (×2, 89% Ge), 124 (×2, 69% Ge), 129 (86% Ti), 154 (74% Ge), 186 (×2, 93% Ti), 186 (×2, 83% Ti), 239 (66% Ge), 272 (94% Ti), 275 (×2, 99% Ti), 277 (×2, 100% Ti), 300 (71% Ti), 399 (98% Ti), 407 (94% Ti), 565 (84% C), 569 (84% C), 618 (×2, 93% C), 620 (×2, 93% C), 621 (×2, 86% C), 621 (×2, 86% C), 661 (95% C), 669 (94% C).", "Each element's frequency in cm⁻¹, if one of its atoms moved in every primitive cell, all in step, with the other atoms held, as a root mean square over sites and directions: Ti 280, Ge 147 and C 588. That leaves out the forces between an atom and its own copies, the nearest 3.1 Å away, so an atom that moved alone could be far faster. The root mean square of all the frequencies at Γ, with the three acoustic ones as zero, is 398 cm⁻¹."]}, "run_times": {"this_calculation": ["VASP, optB86b-vdW forces in one displaced cell for Γ phonons, 7 runs (12 atoms, 768 k-points): 2.4 to 9.8 min each on 16 vCPUs (AMD EPYC), summing to 51 min."]}}